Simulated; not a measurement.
{"formula": "C20H24CuN18O8", "space_group": "P-1", "property": "Bader charges", "method": {"name": "r²SCAN+rVV10, with Bader's analysis of the density", "program": "our DFT code", "known_error": "In our tests on over 100 crystals, our DFT code's and VASP's mean charges of an element differed by 0.01 e in the median, and by about 0.3 e at most, in perchlorates, where our DFT code's match a calculation with all the electrons."}, "notes": ["Sites are numbered by element in the order of the structure's list, and are given only where an element's atoms differ by 0.05 e or more.", "A Bader charge is not an oxidation state: in a salt it's usually smaller, and in an alloy it also counts how the atoms share the space.", "Our own script averages the atoms' charges, and gives any maximum of the density on a bond between two like atoms of a non-metal or metalloid to those atoms.", "The remaining notes are on the crystal's structure and ground state.", "Without a U, the gap in r²SCAN+rVV10 of a compound with moments on an open d shell can be several times too narrow.", "r²SCAN+rVV10 can choose the wrong magnetic order, or give one to a crystal that really has none."], "caution": "The crystal's structure or ground state is in some doubt; see the notes after the results.", "values": {"mean_charges_e": {"Cu": 1.23, "C": 0.26, "O": -0.75, "N": -0.3, "H": 0.2}, "charges_of_unlike_sites_e": {"C1": -0.02, "C2": -0.03, "C3": -0.04, "C4": 1.09, "C5": -0.02, "C6": 0.34, "C7": -0.01, "C8": -0.04, "C9": 1.09, "C10": 0.31, "O1": -1.24, "O2": -0.58, "O3": -0.57, "O4": -0.6, "N1": -0.79, "N2": -0.07, "N3": -0.05, "N4": -0.79, "N5": 0.88, "N6": -0.08, "N7": -0.86, "N8": -0.08, "N9": -0.87, "H1": 0.62, "H2": 0.09, "H3": 0.06, "H4": 0.61, "H5": 0.06, "H6": 0.24, "H7": 0.11, "H8": 0.09, "H9": 0.1, "H10": 0.09, "H11": 0.25, "H12": 0.11}, "mean_basin_volumes_Å3": {"Cu": 9.4, "C": 9.4, "O": 16.2, "N": 11.4, "H": 5.1}}, "structure": {"cell": {"a": 7.737, "b": 9.461, "c": 10.692, "alpha": 76.54, "beta": 67.53, "gamma": 71.57}, "sites": [["Cu", "1a", 0, 0, 0], ["C", "2i", 0.1268, 0.5048, 0.6436], ["C", "2i", 0.1617, 0.3778, 0.5845], ["C", "2i", 0.2056, 0.6234, 0.5667], ["C", "2i", 0.2335, 0.8099, 0.1796], ["C", "2i", 0.2769, 0.3685, 0.4485], ["C", "2i", 0.3029, 0.2368, 0.3816], ["C", "2i", 0.3252, 0.613, 0.4312], ["C", "2i", 0.3619, 0.485, 0.3732], ["C", "2i", 0.4014, 0.8426, 0.821], ["C", "2i", 0.4189, 0.7364, 0.3472], ["O", "2i", 0.0637, 0.2399, 0.9252], ["O", "2i", 0.2255, 0.5497, 0.9212], ["O", "2i", 0.3058, 0.4792, 0.1046], ["O", "2i", 0.3774, 0.3184, 0.966], ["N", "2i", 0.1707, 0.9402, 0.1124], ["N", "2i", 0.2108, 0.9651, 0.7072], ["N", "2i", 0.2099, 0.0474, 0.1536], ["N", "2i", 0.2237, 0.9256, 0.8341], ["N", "2i", 0.3027, 0.4497, 0.9976], ["N", "2i", 0.2945, 0.9864, 0.2425], ["N", "2i", 0.3101, 0.838, 0.2606], ["N", "2i", 0.373, 0.9092, 0.6194], ["N", "2i", 0.4943, 0.8323, 0.6886], ["H", "2i", 0.0431, 0.6863, 0.0205], ["H", "2i", 0.0399, 0.5094, 0.7502], ["H", "2i", 0.1021, 0.2845, 0.6453], ["H", "2i", 0.1762, 0.249, 0.9396], ["H", "2i", 0.1782, 0.7226, 0.6127], ["H", "2i", 0.2277, 0.7006, 0.1689], ["H", "2i", 0.2346, 0.2717, 0.3032], ["H", "2i", 0.2421, 0.1494, 0.4555], ["H", "2i", 0.4265, 0.8078, 0.4105], ["H", "2i", 0.4586, 0.4759, 0.2688], ["H", "2i", 0.4662, 0.791, 0.8998], ["H", "2i", 0.4364, 0.3095, 0.7211]], "relaxed_in": "r²SCAN+rVV10", "starting_structure": "a measured one from the Crystallography Open Database"}, "ground_state": {"method": "r²SCAN+rVV10", "program": "our DFT code", "energy_above_hull_meV_per_atom": 383, "magnetic_order": "ferromagnetic", "kind_of_order_is_decided_in_this_method": false}, "notes_on_the_results": {"notes": ["The basins leave out 4% of the cell, where the density is under 0.001 electrons per bohr³.", "The remaining notes are on the crystal's structure and ground state.", "Its volume ends 5% smaller than in the measured structure from which it began. The calculation leaves out thermal and zero-point expansion.", "The magnetic order is undecided, since the lowest states are too close to rank with confidence. The spins lie 7.7 Å or more apart and hardly couple, so they would be paramagnetic at all but the lowest temperatures."]}, "run_times": {"this_property": ["Our DFT code, r²SCAN+rVV10 single point with Bader charges (71 atoms, 80 k-points, spin-polarised): 3.4 min on 16 vCPUs (AMD EPYC)."]}}